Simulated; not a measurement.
{"formula": "GdPd", "space_group": "Cmcm", "property": "magnetic ground state among collinear orders", "method": {"name": "r²SCAN", "program": "dft", "known_error": "On compounds whose moments are Gd's in our tests, it told rightly whether a magnet has a net moment or is an antiferromagnet in 74 of 88, and gave a net moment to 14 of the 68 antiferromagnets. Its competing phases and elements may have used one too. Put on one zero, their energies agreed within 0.13 meV per atom in nine of ten, but about one magnetic run in fifty ended in another state."}, "notes": ["The moments are spins alone, and a site's is that within a sphere whose radius is about 0.4 of its atom's shortest bond.", "The polarisation is averaged over about 0.1 eV.", "r²SCAN can choose the wrong magnetic order in a metal."], "caution": "Some of these results are doubtful; see the notes after them.", "structure": {"cell": {"a": 3.781, "b": 10.667, "c": 4.533}, "sites": [["Gd", "4c", 0, 0.1375, 0.25], ["Pd", "4c", 0, 0.4145, 0.25]], "relaxed_in": "r²SCAN", "starting_structure": "a measured one from the Crystallography Open Database"}, "values": {"magnetic_order": "ferromagnetic", "kind_of_order_is_decided_in_this_method": false, "net_moment_μB_per_formula_unit": 7.43, "magnetisation_T": 1.89, "site_moments_μB": {"Gd": 7.13}, "spin_polarisation_at_fermi_level_percent": 2, "list_of_orders": [{"order": "parallel spins", "energy_meV_per_magnetic_atom": 0}, {"order": "spins opposed in all of the Gd–Gd pairs at 3.70 Å, 2/3 at 3.80 Å and none at 4.54 Å", "energy_meV_per_magnetic_atom": 2.2}, {"order": "spins opposed in none of the Gd–Gd pairs at 3.70 Å, 2/3 at 3.80 Å and none at 4.54 Å", "energy_meV_per_magnetic_atom": 4.8}, {"order": "spins opposed in half of the Gd–Gd pairs at 3.70 Å, 2/3 at 3.80 Å and none at 4.54 Å", "energy_meV_per_magnetic_atom": 6.9}]}, "measured": ["The measured magnetic order is ferromagnetic, at 4.2 K, by magnetisation and heat capacity (Barclay et al., Los Alamos National Laboratory Report LA-UR-84-1053, 1984).", "A real order can be non-collinear, or repeat over a longer distance than any of the few arrangements that are calculated.", "Measured: saturation magnetisation 2.02 T (CrB type, polycrystal, 3.95 K, vibrating sample magnetometer)."], "ground_state": {"method": "r²SCAN", "program": "dft", "energy_above_hull_meV_per_atom": 0}, "notes_on_the_results": {"notes": ["By their coarse meshes of k-points, the list's energies can be several meV off.", "The magnetic order is undecided, since the lowest states are too close to rank with confidence. One of them has opposed spins and no net moment, and the values are for another.", "This is the lowest state found from ten collinear starts. The list's distances and energies, per Gd, are from rougher runs with fewer k-points, on the structure relaxed from parallel spins. With the two compared states relaxed and with the full k-points, the best other state lies 2.1 meV per Gd higher. The list leaves out further states, from +8.6 up."]}}